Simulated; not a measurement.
{"formula": "Ni2B", "space_group": "I4/mcm", "property": "relaxed structure and ground state", "method": {"name": "AM05", "program": "VASP 6.6.1", "in_general": "The crystal is relaxed with density functional theory in VASP, a plane-wave PAW code, using AM05, a GGA functional, with spin. DFT starts from a learned potential's guess (PET-MAD or PET-OMat) where that lies near the starting structure, and from the starting structure too where the guess goes far. A few collinear magnetic orders are tried wherever a moment survives, and the relaxation keeps the starting symmetry unless such an order lowers it. All this is at 0 K, for perfectly ordered crystals, without zero-point energy, spin–orbit coupling, a Hubbard U or long-range dispersion forces. VASP gives the energies, forces and stresses, and our own optimiser moves the atoms and the cell, with the stress corrected for the finite cutoff."}, "values": {"volume_Å3_per_atom": 8.46, "density_g_per_cm3": 8.39, "formation_energy_eV_per_atom": -0.372, "band_gap_eV": 0.0, "magnetic_order": "none"}, "structure": {"cell": {"a": 4.917, "c": 4.2}, "sites": [["Ni", "8h", 0.1687, 0.6687, 0], ["B", "4a", 0, 0, 0.25]], "relaxed_in": "AM05", "starting_structure": "a measured one from the Crystallography Open Database", "before_relaxation": {"space_group": "I4/mcm", "cell": {"a": 4.991, "c": 4.247}, "sites": [["Ni", "8h", 0.1677, 0.6677, 0], ["B", "4a", 0, 0, 0.25]]}}, "measured": ["Measured at an unlisted temperature: a = 4.991 Å and c = 4.247 Å (Havinga et al., Journal of the Less Common Metals, 1972; COD 1511265). The relaxed volume is 4.0% smaller. In the measured cell, the relaxed fractional coordinates put every atom within 0.01 Å of its measured place."], "notes_on_the_results": {"notes": ["Relaxed Ni₂B: space group I4/mcm, 6 atoms in the primitive cell, 8.46 Å³ per atom, 8.39 g/cm³", "Neighbours: Ni has 4 B at 2.11 Å and 11 Ni at 2.35 to 2.68 Å. B has 2 B at 2.10 Å and 8 Ni at 2.11 Å.", "Formation energy: −0.372 eV per atom, from ferromagnetic fcc Ni (space group Fm-3m) and α-rhombohedral B (space group R-3m).", "Magnetism: no moments. No lower state came from starting with parallel spins.", "Band gap (AM05): none, so it is a metal. The density of states at the Fermi level, averaged over about 0.1 eV, is 0.60 per eV per atom."]}, "run_times": {"this_calculation": ["VASP, AM05 single point, 4 runs (6 atoms): from 18 s (8×8×8 k-mesh, light settings) to 24 s (8×8×8 k-mesh, spin-polarised, light settings) on 16 vCPUs, summing to 84 s.", "The learned potential PET-OMat, finite-difference Hessian to precondition DFT's relaxation, 2 runs (6 atoms): 12 s each on 4 vCPUs (AMD EPYC).", "VASP, AM05 relaxation, 2 runs (6 atoms, 3 steps): 53 s (360 k-points) and 81 s (864 k-points) on 16 vCPUs (AMD EPYC).", "VASP, AM05 single point with band energies (6 atoms, 864 k-points, bands at 216 k-points): 57 s on 16 vCPUs (AMD EPYC).", "Together these used 75 vCPU-minutes."]}}